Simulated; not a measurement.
{"formula": "Y5BSe4", "space_group": "I4/m", "property": "optical response and colour of a metal", "method": {"name": "r²SCAN", "program": "dft", "known_error": "In our tests on 21 metals, its reflectance near 633 nm missed the measured one by 4 percentage points in the median, but by 19 to 28 in copper, TiN and AuAl₂, and in an earlier test by 38 in VN."}, "notes": ["The spectrum is that of independent particles, without local fields or spin–orbit coupling. The free electrons' damping isn't calculated, but taken as 0.1 eV. The transitions between bands are smeared by 0.1 eV, and their lifetimes, which would smooth peaks and dips, are left out.", "A reflectance is a flat surface's at normal incidence, and the colour is that of its mirror reflection in daylight. They and ε are means over polarisations. The film is free-standing and has that mean ε, and the sunlight is AM1.5G. The sphere is far smaller than the wavelength, and a value for a range is a mean over photon energy. The dip is the lowest clear local minimum from 390 to 750 nm, and its place is only rough.", "The lowest plasmon is taken as the first energy at which ε₁ rises through zero with an ε₂ under 2, or under 5 if that zero is sharp. The strongest peak of energy loss can lie far higher. Over 8 eV ε₁ often grazes zero, so the plasmon can be many eV wide, and another zero could have counted. Its energy hasn't been tested against measurement."], "structure": {"cell": {"a": 9.043, "c": 5.69}, "sites": [["Y", "2a", 0, 0, 0], ["Y", "8h", 0.2303, 0.4085, 0], ["B", "2b", 0, 0, 0.5], ["Se", "8h", 0.0933, 0.6956, 0]], "relaxed_in": "r²SCAN", "starting_structure": "a calculated one from the Alexandria database"}, "values": {"unscreened_plasma_energy_of_free_electrons_eV": 3.82, "least_unscreened_plasma_energy_over_polarisations_eV": 3.63, "polarisation_of_plasmon_and_onset": "along c", "lowest_plasmon_eV": 16.6, "interband_onset_eV": null, "reflectance_percent": {"450 nm": 24, "550 nm": 21, "633 nm": 29, "650 nm": 30}, "permittivity_at_633_nm": {"ε1": 1.8, "ε2": 6.1}, "dip_in_reflectance": {"wavelength_nm": 530, "reflectance_percent": 21}, "interband_ε2": {"0.5 eV": 12, "0.75 eV": 3.6, "1 eV": 2.8, "1.25 eV": 2.6, "1.5 eV": 5.5, "2 eV": 5.6, "3 eV": 5.1, "5 eV": 7.2}, "colour_CIELAB": {"L*": 55, "a*": 8, "b*": -2, "C*": 8}, "sunlight_absorbed_by_an_opaque_piece_percent": 62, "daylight_through_a_10_nm_film_percent": 62, "width_of_hyperbolic_range_eV": 0.0, "absorption_of_a_small_sphere_in_water_um2_per_um3": {"400 to 700 nm": 17, "700 to 1350 nm": 17}, "mean_interband_ε2_from_800_to_2500_nm": 4.1}, "ground_state": {"method": "r²SCAN", "program": "dft", "energy_above_hull_meV_per_atom": 15, "magnetic_order": "none"}, "notes_on_the_results": {"notes": ["The free electrons' plasma energy is 3.82 eV (3.6 across c and 4.2 along c). The plasmon is given for light polarised along c, where the crystal conducts best. That polarisation's ε₁ first rises through zero at 1.31 eV, but with an ε₂ of 3.8 that is too damped to count as a plasmon. With such a loss a zero counts only if its width is under a fifth of its energy, and this one's width is 0.43 eV. The lowest zero that is sharp, or has little loss, is the plasmon at 16.60 eV.", "Up to 8 eV, the mean ε₂ of the transitions between bands has local peaks of 7.2 at 1.8 eV, 5.1 at 2.8 eV and 7.9 at 6.3 eV. For light polarised along c, the ε₂ of the transitions between bands is already over 1 at 0.3 eV, the lowest energy that is looked at, so no onset is given. A clear window, in which it stays under 1 just above the plasmon, is looked for only where the plasmon lies under 5 eV.", "At 633 nm, depending on the polarisation, it reflects 30% across c and 27% along c, a contrast of 3 points.", "Between 0.5 and 5 eV, a small sphere of it in water absorbs with its most prominent peak at 1.15 eV, where its cross-section for each volume is 37 μm² per μm³ and ε is −3.9 + 2.8i for the polarisation that absorbs most. The sphere's plasmon needs ε₁ near −3.5 and a small ε₂.", "From 1.25 eV to 1.30 eV, ε₁ is negative for one polarisation and positive for another. But to count as hyperbolic it has to be larger in size than ε₂ in both, and no such range is 0.05 eV wide. Within that stretch it comes nearest at 1.27 eV, where ε is 0.60 + 3.5i across c and −0.76 + 3.5i along c."]}, "run_times": {"this_property": ["r²SCAN single point with independent-particle optics (10 atoms, 256 k-points, 91 empty bands): 23 min on 4 vCPUs (AMD EPYC)."]}}